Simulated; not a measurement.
{"formula": "Sc4Pt5Al", "space_group": "P4/mmm", "property": "orbital make-up of the electronic states", "method": {"name": "r²SCAN, with Löwdin's projections of the states", "program": "our DFT code", "known_error": "In our tests on 61 crystals, our DFT code and VASP agreed within 0.05 eV on a centre and 1 point on a share nine times in ten, but another choice of orbitals often changes a share by 10 to 60% of itself, and typically moves a centre by 0.1 eV, or by 0.3 for an early metal's d and 0.7 for a metal's p."}, "notes": ["Our DFT code projects the states on free atoms' orbitals, made orthogonal by Löwdin's method, and our own script averages over energy, so counts and shares are approximate.", "A shell's centre is the mean energy of the middle 80% of its filled states, over all its element's atoms, and its marks are the means around their 10% and 90% points. Its count includes its share of the bonds, so a formally empty shell has one too.", "Energies are from the Fermi level, and states are counted down to −12 eV, or −17 for Sc 3d and Al 3p. A shell may have gaps between its marks, so its centre is a mean and needn't be a level. Weight in a distant band can pull a mark far out, and the centre too.", "Densities of states are of both spins, and are converged to about 5%, except beside narrow peaks and in dips. Those at the Fermi level are averaged over about 0.1 eV, so beside a steep edge they take in its tail.", "The rest of the states lies in shells that aren't named, such as most elements' outer s, or in no orbital, as between the atoms. Most metals' empty p shells aren't projected on, so their neighbours' counts and shares take in part of that weight.", "The d shell of Sc is wide enough to take in part of the neighbours' states, so its weight in the filled states and at the Fermi level can be too high.", "These states are calculated without spin–orbit coupling, which would split Pt 5d."], "structure": {"cell": {"a": 3.246, "c": 16.192}, "sites": [["Sc", "2g", 0, 0, 0.1037], ["Sc", "2g", 0, 0, 0.3099], ["Pt", "1c", 0.5, 0.5, 0], ["Pt", "2h", 0.5, 0.5, 0.2092], ["Pt", "2h", 0.5, 0.5, 0.4122], ["Al", "1b", 0, 0, 0.5]], "relaxed_in": "r²SCAN", "starting_structure": "a calculated one from the Alexandria database"}, "values": {"filled_shells": {"Sc 3d": {"electrons_per_atom": 1.8, "centre_eV": -3.12, "lower_mark_eV": -5.3, "upper_mark_eV": -0.4}, "Pt 5d": {"electrons_per_atom": 9.0, "centre_eV": -3.89, "lower_mark_eV": -5.3, "upper_mark_eV": -2.2}, "Al 3p": {"electrons_per_atom": 2.3, "centre_eV": -4.72, "lower_mark_eV": -8.1, "upper_mark_eV": -0.9}}, "states_at_the_fermi_level_per_eV_per_atom": 0.42, "mean_states_per_eV_per_atom_in_ranges_from_the_fermi_level": {"−1.5 to 0 eV": 0.42, "−0.3 to 0 eV": 0.43, "0 to 0.3 eV": 0.49, "0 to 1.5 eV": 0.83}, "shares_at_the_fermi_level_percent": {"Sc 3d": 40, "Pt 5d": 25, "Al 3p": 7, "the rest": 28}, "states_at_the_fermi_level_per_eV_per_atom_of_its_element": {"Sc 3d": 0.42, "Pt 5d": 0.21, "Al 3p": 0.3}}, "ground_state": {"method": "r²SCAN", "program": "our DFT code", "energy_above_hull_meV_per_atom": 53, "magnetic_order": "none"}, "notes_on_the_results": {"notes": ["Within 1.5 eV of the Fermi level the density of states, per eV and atom and averaged over about 0.1 eV, is highest (1.37) at +1.30 eV. Within 1.5 eV of the Fermi level it is lowest (0.29) at −1.35 eV."]}, "run_times": {"this_property": ["Our DFT code, r²SCAN single point with density of states (10 atoms, 363 k-points, 1,600-point k-mesh for the density of states): 16 s on 16 vCPUs (AMD EPYC)."]}}